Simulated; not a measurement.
{"material": "amorphous SiO₂/largely crystalline HfO₂ with an oxide layer of 50% Mg and 50% Sr, at 10.9×10¹⁴ cations/cm²", "family": "thinner and thicker dipole layers between amorphous silica and largely crystalline hafnia", "design": {"dopant": "Mg", "codopant": "Sr", "share": 50, "cations": 12}, "added_cations_1e14_per_cm2": {"Mg": 5.44, "Sr": 5.44}, "method": "Learned potentials made this structure. NEP89 quenched the two films, and PET-MAD relaxed them, and then, with every mass set to 25 u, melted the middle of the stack at 5000 K, held it at 3200 K for 4.5 ps, cooled it to 1400 K in 9 ps and then to 100 K, and relaxed it. r²SCAN at 500 eV (PAW, Γ point, dipole correction) then relaxed it for up to 12 steps, towards 0.12 eV/Å. Atoms tagged 0 stayed where the potentials put them, and those tagged 2 moved as one body. The undoped stacks' and crystalline oxides' values were calculated beforehand in the DFT code, with the same PAW files. A threshold shift is the vacuum step of a blank, which is the same stack with a layer of HfO₂, less this stack's. The blank's layer has as many cations as this one. What HSE06 adds to the blank is taken from a blank with eight. No cell was tested for whether bonds still join the silica to the hafnia.", "check_against_measurements": "At this dose the method failed its check. With La, Al and Y, mean shifts from the blank were 0.37 V off, where predicting no shift gives 0.29, though the three came out in the measured order. From the stack with no layer, which wasn't the check's zero, they were 0.20 V off. The measured values were interpolated or scaled from other doses, and the other elements and quantities are unchecked at this one. Measured with Mg alone, in other stacks: −0.2 V (Ritzenthaler et al., ICICDT 2015) and −0.5 V (Sato et al., VLSI Symposium 2008), both at unknown doses. Measured with Sr alone, in other stacks: the most negative of five caps of unknown dose (Kirsch et al., Applied Physics Letters, 2008), whose shifts were 0.25 to 0.6 V in size (Sivasubramani et al., VLSI Symposium 2007).", "limits": "There is no silicon channel, gate metal or fixed charge, and the layer was put at the interface by hand. The potentials have no explicit long-range electrostatics. PET-MAD's energies favour large dipoles more than r²SCAN's do, so it probably exaggerates differences between layers. The slab's free faces can set its gap. The melt's height is fixed by an assumed volume for each oxide, which the added thickness mostly repeats.", "note": "This is one small glass. Its step scatters from glass to glass by 0.6 to 1.2 V, depending on the layer, so only the mean of many is a prediction. A state's shares are as the DFT code divides it among the atoms, and another division would give other shares.", "zero_of_the_shifts": "The blank only adds HfO₂ to HfO₂, which should shift nothing, yet its vacuum step lies 0.41 ± 0.05 V from that of the stack with no layer, for an unknown cause. So the zero of these shifts is unsure by about that much, and those from the blank were mostly more negative than the measured ones.", "threshold_shift_of_all_cells_V": {"mean": -1.234, "standard_error": 0.091, "cells": 128, "mean_from_the_stack_with_no_layer": -0.824}, "r2SCAN": {"vacuum_step_hafnia_less_silica_eV": -1.563, "slab_gap_eV": 3.665, "highest_filled_state_shares": {"O": 0.94, "Si": 0.03, "Hf": 0.0, "Sr": 0.01, "Mg": 0.02}, "lowest_empty_state_shares": {"O": 0.4, "Si": 0.0, "Hf": 0.6, "Sr": 0.0, "Mg": 0.0}, "threshold_shift_V": 0.494, "largest_force_left_eV_per_angstrom": 0.103, "dopants": {"Mg": {"effective_coordination_number": 4.61, "oxygen_bond_angstrom": 2.042, "share_of_its_oxygens_on_Si": 0.52, "share_of_its_oxygens_on_Hf": 0.55}, "Sr": {"effective_coordination_number": 5.89, "oxygen_bond_angstrom": 2.547, "share_of_its_oxygens_on_Si": 0.75, "share_of_its_oxygens_on_Hf": 0.32}}, "Si_O_Si_bridges": 38, "oxygens_on_one_Si": 19, "O_O_bonds": 0}, "HSE06_on_that_structure": {"vacuum_step_hafnia_less_silica_eV": -1.712, "slab_gap_eV": 4.73}, "structure_from_the_learned_potentials": {"cell_angstrom": [10.5, 10.5, 29.0], "elements": "O O Si O Si O Si O O O O Si O Si O O Si O O O O O O Si O O O O Si O O O Si Si Si O O Si O O Si O Si O O Si Si O O Si O Si Si O Si Si O O O O O O O O O O O Si O O Si Si O O Hf Hf O O O Hf Hf O O O O Hf Hf O Hf O Hf Hf O O O O O O O Hf Hf O O O O O O O O O Hf Hf O O O Hf Hf O O Hf O Hf O O O O Hf O Hf Hf O Hf Hf O O O O O Hf O Hf O O O O Sr Sr Mg Mg O O Sr Sr Sr O O Sr O Mg O O O Mg Mg O Mg O O", "tags": "000011001110110101010000001100001000010110110011101011110100011001001010111221221112122122212111212211112111122112121222212221112221122212121221111111111111111111111111", "positions_angstrom": [[2.664, 7.051, 7.278], [5.564, 3.476, 7.75], [6.219, 0.589, 6.78], [2.446, 10.055, 8.69], [3.899, 3.141, 11.876], [3.15, 1.654, 12.073], [6.163, 3.412, 6.249], [1.375, 8.033, 5.246], [7.183, 7.995, 14.482], [6.558, 7.109, 9.823], [7.491, 3.658, 13.918], [8.824, 4.387, 7.067], [5.282, 3.039, 12.69], [2.862, 0.89, 13.501], [7.292, 1.156, 7.892], [8.621, 4.789, 11.978], [5.41, 6.345, 5.756], [4.075, 6.79, 9.768], [6.736, 7.254, 5.446], [0.488, 9.653, 10.299], [0.376, 8.959, 7.497], [8.032, 5.595, 7.747], [9.531, 3.603, 8.308], [0.558, 3.048, 8.33], [3.46, 4.846, 8.328], [6.916, 9.828, 6.045], [3.623, 1.552, 14.813], [9.012, 1.156, 9.996], [0.179, 8.973, 5.899], [4.008, 6.889, 5.062], [3.392, 2.081, 8.35], [5.607, 4.732, 5.432], [8.876, 4.365, 13.636], [7.649, 8.38, 6.237], [3.836, 6.4, 8.205], [9.908, 4.815, 5.927], [5.872, 1.86, 5.783], [8.621, 7.432, 13.966], [5.21, 6.528, 7.354], [1.508, 7.551, 9.505], [3.694, 8.247, 13.113], [7.77, 8.082, 7.848], [5.333, 6.878, 10.876], [9.011, 6.542, 9.883], [9.162, 8.438, 5.6], [3.307, 0.58, 7.728], [7.795, 6.81, 8.828], [8.522, 7.464, 12.34], [5.532, 3.456, 16.251], [0.934, 4.253, 5.821], [4.248, 3.452, 10.265], [4.21, 3.451, 8.614], [7.845, 1.834, 9.263], [1.279, 0.914, 13.737], [1.17, 9.027, 8.95], [6.516, 8.482, 15.9], [0.987, 2.714, 5.2], [7.019, 2.96, 9.944], [1.383, 4.032, 7.351], [1.86, 5.415, 5.188], [4.829, 0.07, 7.476], [1.073, 3.112, 9.816], [4.001, 7.528, 14.539], [2.594, 0.757, 6.272], [7.766, 3.491, 6.268], [3.508, 9.871, 13.464], [0.278, 0.039, 5.392], [2.464, 6.873, 5.658], [4.864, 8.042, 11.945], [0.528, 1.597, 7.581], [9.194, 6.249, 11.458], [1.073, 1.298, 6.051], [1.412, 2.856, 16.529], [1.684, 1.973, 19.379], [8.687, 5.122, 19.7], [2.412, 8.734, 23.518], [0.941, 8.737, 22.124], [0.863, 10.459, 16.567], [8.912, 8.745, 21.917], [2.414, 1.732, 23.517], [0.892, 6.728, 18.455], [10.236, 10.409, 20.3], [6.906, 1.691, 18.116], [1.266, 10.485, 23.938], [0.243, 6.267, 11.823], [2.413, 5.23, 23.515], [10.329, 3.483, 22.402], [2.685, 10.127, 18.832], [7.666, 5.236, 23.502], [3.711, 6.983, 23.887], [5.076, 6.984, 22.412], [3.555, 1.634, 19.764], [3.71, 10.483, 23.892], [3.323, 4.816, 15.394], [8.941, 5.872, 14.358], [4.93, 6.919, 20.273], [8.912, 1.734, 21.92], [4.765, 0.065, 20.329], [0.944, 5.233, 22.119], [5.074, 10.484, 22.414], [3.456, 5.377, 19.843], [5.183, 8.723, 18.398], [7.714, 10.264, 19.625], [2.068, 7.287, 16.927], [3.658, 8.738, 21.932], [7.676, 7.136, 19.66], [10.177, 6.957, 20.262], [4.551, 3.497, 20.129], [4.11, 2.191, 17.937], [6.188, 8.736, 22.118], [5.077, 3.483, 22.411], [0.757, 0.338, 18.593], [9.931, 3.51, 20.23], [6.19, 1.732, 22.125], [9.95, 5.314, 18.149], [10.331, 6.985, 22.4], [3.808, 8.778, 19.826], [8.963, 6.988, 23.87], [6.52, 10.482, 23.936], [7.665, 8.736, 23.503], [8.916, 5.236, 21.917], [6.08, 6.81, 18.476], [1.266, 3.484, 23.938], [8.961, 10.487, 23.88], [3.662, 1.731, 21.931], [1.871, 4.897, 18.845], [9.594, 9.612, 16.142], [9.775, 1.687, 18.241], [7.668, 1.733, 23.507], [10.328, 10.487, 22.404], [3.71, 3.48, 23.887], [8.948, 8.709, 19.825], [8.449, 1.75, 19.723], [6.19, 5.236, 22.117], [6.521, 3.488, 23.933], [1.268, 6.982, 23.933], [10.228, 8.768, 18.198], [8.961, 3.486, 23.873], [3.356, 3.016, 16.182], [3.662, 5.23, 21.931], [5.942, 3.43, 18.236], [0.944, 1.736, 22.122], [6.522, 6.986, 23.931], [2.438, 7.242, 19.751], [7.388, 3.448, 19.915], [3.175, 9.528, 16.163], [0.462, 1.315, 11.299], [3.744, 6.435, 16.359], [0.215, 1.909, 15.153], [5.701, 9.874, 15.921], [2.307, 7.659, 12.588], [1.951, 5.289, 10.387], [6.581, 1.653, 14.952], [5.484, 5.173, 14.193], [7.757, 8.845, 16.962], [8.986, 0.744, 15.341], [1.493, 5.597, 13.97], [2.898, 4.294, 12.39], [6.713, 3.876, 11.596], [4.527, 5.458, 18.137], [9.796, 8.31, 14.642], [5.723, 5.592, 11.729], [0.966, 8.068, 11.326], [6.459, 10.262, 18.079], [5.765, 7.117, 16.435], [0.561, 3.435, 18.404], [7.152, 5.122, 18.164], [10.223, 3.574, 13.95]]}, "structure_after_r2SCAN": {"cell_angstrom": [10.5, 10.5, 29.0], "elements": "O O Si O Si O Si O O O O Si O Si O O Si O O O O O O Si O O O O Si O O O Si Si Si O O Si O O Si O Si O O Si Si O O Si O Si Si O Si Si O O O O O O O O O O O Si O O Si Si O O Hf Hf O O O Hf Hf O O O O Hf Hf O Hf O Hf Hf O O O O O O O Hf Hf O O O O O O O O O Hf Hf O O O Hf Hf O O Hf O Hf O O O O Hf O Hf Hf O Hf Hf O O O O O Hf O Hf O O O O Sr Sr Mg Mg O O Sr Sr Sr O O Sr O Mg O O O Mg Mg O Mg O O", "tags": "000011001110110101010000001100001000010110110011101011110100011001001010111221221112122122212111212211112111122112121222212221112221122212121221111111111111111111111111", "positions_angstrom": [[2.664, 7.051, 7.278], [5.564, 3.476, 7.75], [6.219, 0.589, 6.78], [2.446, 10.055, 8.69], [3.879, 3.074, 11.827], [3.185, 1.553, 11.887], [6.163, 3.412, 6.249], [1.375, 8.033, 5.246], [7.244, 8.082, 14.242], [6.673, 7.005, 9.853], [7.54, 3.546, 13.564], [8.824, 4.387, 7.067], [5.244, 2.964, 12.663], [2.866, 0.813, 13.309], [7.292, 1.156, 7.892], [8.697, 4.786, 11.755], [5.41, 6.345, 5.756], [4.148, 6.78, 9.756], [6.736, 7.254, 5.446], [0.492, 9.608, 10.29], [0.376, 8.959, 7.497], [8.032, 5.595, 7.747], [9.531, 3.603, 8.308], [0.558, 3.048, 8.33], [3.46, 4.846, 8.328], [6.916, 9.828, 6.045], [3.634, 1.464, 14.62], [8.956, 1.066, 10.028], [0.179, 8.973, 5.899], [4.008, 6.889, 5.062], [3.392, 2.081, 8.35], [5.607, 4.732, 5.432], [8.903, 4.338, 13.392], [7.649, 8.38, 6.237], [3.836, 6.4, 8.205], [9.908, 4.815, 5.927], [5.872, 1.86, 5.783], [8.637, 7.408, 13.751], [5.21, 6.528, 7.354], [1.584, 7.545, 9.487], [3.797, 8.188, 12.982], [7.77, 8.082, 7.848], [5.405, 6.83, 10.847], [9.181, 6.6, 9.739], [9.162, 8.438, 5.6], [3.307, 0.58, 7.728], [7.869, 6.811, 8.802], [8.531, 7.451, 12.138], [5.615, 3.398, 15.983], [0.934, 4.253, 5.821], [4.259, 3.469, 10.254], [4.21, 3.451, 8.614], [7.806, 1.766, 9.293], [1.288, 0.852, 13.551], [1.188, 9.008, 8.937], [6.574, 8.494, 15.67], [0.987, 2.714, 5.2], [6.986, 2.903, 9.953], [1.383, 4.032, 7.351], [1.86, 5.415, 5.188], [4.829, 0.07, 7.476], [1.08, 3.118, 9.81], [4.126, 7.568, 14.437], [2.594, 0.757, 6.272], [7.766, 3.491, 6.268], [3.488, 9.795, 13.273], [0.278, 0.039, 5.392], [2.464, 6.873, 5.658], [5.009, 8.056, 11.868], [0.528, 1.597, 7.581], [9.277, 6.256, 11.304], [1.073, 1.298, 6.051], [1.476, 2.865, 16.257], [1.716, 1.967, 19.094], [8.738, 5.115, 19.398], [2.43, 8.728, 23.212], [0.96, 8.731, 21.818], [0.89, 10.467, 16.285], [8.931, 8.739, 21.611], [2.432, 1.726, 23.211], [0.918, 6.722, 18.156], [10.257, 10.413, 19.996], [6.945, 1.674, 17.872], [1.284, 10.479, 23.632], [0.286, 6.284, 11.802], [2.431, 5.224, 23.209], [10.348, 3.477, 22.096], [2.712, 10.127, 18.549], [7.685, 5.23, 23.196], [3.729, 6.977, 23.581], [5.094, 6.978, 22.106], [3.578, 1.618, 19.474], [3.728, 10.477, 23.586], [3.425, 4.821, 15.208], [8.784, 5.823, 14.174], [4.961, 6.92, 19.984], [8.931, 1.728, 21.614], [4.806, 0.05, 20.019], [0.963, 5.227, 21.813], [5.092, 10.478, 22.108], [3.492, 5.37, 19.539], [5.18, 8.686, 18.074], [7.74, 10.244, 19.344], [2.053, 7.259, 16.604], [3.677, 8.732, 21.626], [7.719, 7.126, 19.393], [10.215, 6.95, 19.958], [4.586, 3.486, 19.845], [4.148, 2.197, 17.666], [6.206, 8.73, 21.812], [5.095, 3.477, 22.105], [0.787, 0.344, 18.297], [9.98, 3.506, 19.923], [6.209, 1.726, 21.819], [9.981, 5.312, 17.832], [10.35, 6.979, 22.094], [3.841, 8.768, 19.524], [8.982, 6.982, 23.564], [6.538, 10.476, 23.63], [7.684, 8.73, 23.197], [8.934, 5.23, 21.611], [6.141, 6.792, 18.212], [1.284, 3.478, 23.632], [8.98, 10.481, 23.574], [3.68, 1.725, 21.625], [1.911, 4.894, 18.545], [9.645, 9.571, 15.862], [9.803, 1.683, 17.926], [7.686, 1.727, 23.201], [10.346, 10.481, 22.098], [3.729, 3.474, 23.581], [8.983, 8.705, 19.516], [8.49, 1.732, 19.424], [6.209, 5.23, 21.811], [6.539, 3.482, 23.627], [1.287, 6.976, 23.627], [10.281, 8.76, 17.905], [8.979, 3.48, 23.567], [3.419, 2.999, 15.912], [3.68, 5.224, 21.625], [5.994, 3.412, 17.977], [0.962, 1.73, 21.816], [6.54, 6.98, 23.625], [2.48, 7.236, 19.423], [7.439, 3.438, 19.638], [3.217, 9.536, 15.936], [0.449, 1.298, 11.215], [3.783, 6.457, 16.145], [0.238, 1.875, 14.949], [5.746, 9.875, 15.705], [2.47, 7.48, 12.452], [2.015, 5.276, 10.404], [6.573, 1.579, 14.603], [5.665, 5.177, 14.173], [7.815, 8.847, 16.735], [9.003, 0.672, 15.047], [1.504, 5.551, 13.929], [2.809, 4.14, 12.371], [6.702, 3.816, 11.595], [4.585, 5.447, 17.857], [9.878, 8.209, 14.411], [5.708, 5.541, 11.732], [1.064, 8.062, 11.317], [6.468, 10.261, 17.812], [5.911, 7.079, 16.183], [0.606, 3.434, 18.108], [7.2, 5.106, 17.894], [10.255, 3.592, 13.779]]}, "run_times": ["melt and quench of 2 cells with the learned potential PET-MAD, 64 runs (168 atoms): 3,238 to 5,884 s each on 4 vCPUs (AMD EPYC, Intel Xeon).", "r²SCAN relaxation, 128 runs (168 atoms): 125 to 979 s each on 16 vCPUs (AMD EPYC, Intel Xeon).", "HSE06 single point, 4 runs (168 atoms): 448 to 914 s each on 16 vCPUs (AMD EPYC, Intel Xeon)."]}